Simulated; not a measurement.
{"formula": "Ba2In17", "space_group": "R-3m", "property": "orbital make-up of the electronic states", "method": {"name": "r²SCAN, with Löwdin's projections of the states", "program": "our DFT code", "known_error": "In our tests on 61 crystals, our DFT code and VASP agreed within 0.05 eV on a centre and 1 point on a share nine times in ten, but another choice of orbitals often changes a share by 10 to 60% of itself, and typically moves a centre by 0.1 eV, or by 0.3 for an early metal's d and 0.7 for a metal's p."}, "notes": ["Our DFT code projects the states on free atoms' orbitals, made orthogonal by Löwdin's method, and our own script averages over energy, so counts and shares are approximate.", "A shell's centre is the mean energy of the middle 80% of its filled states, over all its element's atoms, and its marks are the means around their 10% and 90% points. Its count includes its share of the bonds, so a formally empty shell has one too.", "Energies are from the Fermi level, and states are counted down to −17 eV. A shell may have gaps between its marks, so its centre is a mean and needn't be a level. Weight in a distant band can pull a mark far out, and the centre too.", "Densities of states are of both spins, and are converged to about 5%, except beside narrow peaks and in dips. Those at the Fermi level are averaged over about 0.1 eV, so beside a steep edge they take in its tail.", "The rest of the states lies in shells that aren't named, such as most elements' outer s, or in no orbital, as between the atoms. Most metals' empty p shells aren't projected on, so their neighbours' counts and shares take in part of that weight.", "The empty d shell of Ba is projected on for the shares, and not for the counts.", "The d shell of Ba is wide enough to take in part of the neighbours' states, so its weight at the Fermi level can be too high.", "These states are calculated without spin–orbit coupling, which would split Ba 5p and In 5p."], "values": {"filled_shells": {"Ba 5p": {"electrons_per_atom": 6.0, "centre_eV": -14.53, "lower_mark_eV": -14.7, "upper_mark_eV": -14.5}, "In 5s": {"electrons_per_atom": 1.3, "centre_eV": -4.78, "lower_mark_eV": -8.5, "upper_mark_eV": -1.0}, "In 5p": {"electrons_per_atom": 1.9, "centre_eV": -3.38, "lower_mark_eV": -7.8, "upper_mark_eV": -0.6}}, "states_at_the_fermi_level_per_eV_per_atom": 0.42, "mean_states_per_eV_per_atom_in_ranges_from_the_fermi_level": {"−1.5 to 0 eV": 0.44, "−0.3 to 0 eV": 0.46, "0 to 0.3 eV": 0.44, "0 to 1.5 eV": 0.5}, "shares_at_the_fermi_level_percent": {"In 5p": 62, "In 5s": 25, "Ba 5d": 9, "the rest": 4}, "states_at_the_fermi_level_per_eV_per_atom_of_its_element": {"Ba 5d": 0.35, "In 5s": 0.12, "In 5p": 0.29}}, "structure": {"cell": {"a": 10.784, "c": 16.189}, "sites": [["Ba", "6c", 0, 0, 0.3361], ["In", "6c", 0, 0, 0.0989], ["In", "9d", 0.5, 0, 0.5], ["In", "18f", 0.292, 0, 0], ["In", "18h", 0.1617, 0.8383, 0.4784]], "relaxed_in": "r²SCAN", "starting_structure": "a calculated one from the Alexandria database"}, "ground_state": {"method": "r²SCAN", "program": "our DFT code", "energy_above_hull_meV_per_atom": 70, "magnetic_order": "none"}, "notes_on_the_results": {"notes": ["Within 1.5 eV of the Fermi level the density of states, per eV and atom and averaged over about 0.1 eV, is highest (0.57) at +1.45 eV. Within 1.5 eV of the Fermi level it is lowest (0.39) at −0.95 eV."]}, "run_times": {"this_property": ["Our DFT code, r²SCAN single point with density of states, 2 runs (19 atoms, 5×5×5 k-mesh, 8×8×8 k-mesh for the density of states): 35 to 36 s each on 16 vCPUs (AMD EPYC).", "Of these, the runs added for the analysis of the shells (methods run: r²SCAN) used 9.3 vCPU-minutes.", "Of these, the runs added for the analysis of the Fermi level (methods run: r²SCAN) used 9.6 vCPU-minutes.", "A calculation may also rest on runs that weren't added for it."]}}